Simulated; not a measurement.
{"material": "P-3m1 PdTe₂(0001) on Im-3m Cr(100)", "family": "joints between two conductors", "design": {"substrate": "Cr", "film": "PdTe2", "fit": 1}, "method": "One abrupt interface between two stoichiometric slabs in vacuum, at 0 K, with the film strained to the substrate. Indices are on the axes of each space group's standard setting. Each crystal was relaxed beforehand in r²SCAN+rVV10 in VASP. The learned potential PET-MAD ranked its faces and endings, and with D3 chose the arrangement, and but for magnetic metals and some other magnets set the film's thinning and inner displacements and each slab's far face, which DFT holds as they are. r²SCAN+rVV10 in our DFT code (PAW, 480 eV, dipole correction) relaxed up to 6 Å on each side of the interface, and the same atoms of each slab alone, for up to three pairs of endings. The values are those of the pair with the highest work of separation less the cost of its two cuts, which is the potential's less what the bare slabs gain in DFT.", "check_against_measurements": {"summary": "The works were compared with published values for 30 pairs. The 6 pairs of solid elements, whose values rest on estimated surface energies, were 0.27 J/m² off (root mean square), but the 24 of a metal on a carbide, nitride or boride, mostly measured as liquid drops and then raised by 28% (the median by which the solid metals' calculated surface energies exceed their liquids' measured surface tensions), were 1.3 J/m² too high on average, and their differences hardly beat predicting none (1.15 against 1.26 J/m²). The work functions of 41 faces, nearly all of elements, were 0.31 eV off, and 0.11 eV too low on average. Works between other compounds, and the distance, are unchecked. About a fifth of the library was added after this comparison: most of its magnets, ordered alloys and semimetals, every crystal of over 24 atoms, and those with Pr, Nd or a noble gas.", "properties": {"work of separation": {"bar": "missed, with an error in a change of 1.18 J/m², against a bar of 0.45 and 1.44 for predicting no change", "least_change_taken_as_resolved": "1.45 J/m²"}, "contact potential": {"bar": "missed, with an error in a change of 0.41 eV, against a bar of 0.30 and 0.82 for predicting no change", "least_change_taken_as_resolved": "0.45 eV"}}}, "warnings": ["r²SCAN makes chromium's moments several times too large, and its real order is a spin-density wave, so these values needn't be real chromium's.", "Chromium's calculated lattice constant is 2.3% over the measured one, so the strains aren't real chromium's.", "Nothing tests how far the two crystals would react in time, or whether this interface could be grown. Other faces, endings or oxygen contents can give very different values."], "substrate": {"formula": "Cr", "space_group": "Im-3m", "lattice_lengths_A": [2.951, 2.951, 2.951], "face": "(100)", "cells_in_the_ending": 1, "outer_planes_before_relaxing": "Cr, Cr at 1.5 Å, Cr at 3.0 Å", "space_group_note": "The group is that without the spins. The cell was relaxed in a magnetic order of lower symmetry.", "bare_work_function_eV": 3.84}, "film": {"formula": "PdTe2", "space_group": "P-3m1", "lattice_lengths_A": [4.056, 4.056, 5.169], "face": "(0001)", "cells_in_the_ending": 1, "outer_planes_before_relaxing": "Te, Pd at 1.4 Å, Te at 2.7 Å", "on_the_relaxed_bare_face": "each element's outermost atom lies at a depth of 0.0 Å for Te and 1.3 Å for Pd", "note": "The lattice lengths are the unstrained crystal's, and the bare levels the strained film's.", "bare_work_function_eV": 4.88}, "fit": "3 cells of PdTe₂(0001) on 5 of Cr(100), with [11-20] along [011], in 43.5 Å² and 67 atoms; the film is strained by +2.9% and −1.0% in the plane and −1.0% along its normal", "values": {"work_of_separation_J_per_m2": 2.05, "shortest_distance_across_A": 2.65, "contact_potential_eV": 1.04}, "standard_errors": {}, "definitions": {"work_of_separation_J_per_m2": "The energy to part the interface into two relaxed slabs, with the film still strained.", "shortest_distance_across_A": "The shortest distance between an atom of the substrate and one of the film.", "contact_potential_eV": "The film's work function less the substrate's, on the bare faces that join."}, "search": ["the learned potential PET-MAD, with D3's dispersion, relaxed 32 placings, and has a work of separation of 2.82 J/m² for this one", "Cr ends, before relaxing and in one cell of its face, in Cr, Cr at 1.5 Å, Cr at 3.0 Å", "PdTe₂ ends, before relaxing and in one cell of its face, in Te, Pd at 1.4 Å, Te at 2.7 Å", "the potential has no spin, and was given V in place of Cr", "in the search, magnetic Cr kept its bulk's structure throughout"], "other_endings": [], "bonding": "shortest distance across 2.65 Å (Te–Cr, the film's atom first); contacts within 1.17 times their covalent radii and 0.7 Å of both atoms' shortest: Te–Cr 25.3 per nm² at 2.65–3.22 Å", "magnetism": ["bulk Cr is antiferromagnetic, with 2.7 µB on Cr, which came lowest from 3 collinear starts in VASP's r²SCAN before it was relaxed, by 293 meV for each magnetic atom; longer and non-collinear orders weren't tried, and the real crystal's may differ", "in our DFT code's spheres, which differ from VASP's, its magnetic atoms nearest the interface have 2.8 to 3.0 µB on Cr, against 3.3 µB on Cr at the bare face; inside the slab they have 2.5 µB on Cr", "Cr's cells are counted as magnetic ones, and its slab's moments needn't cancel", "with spins started as in the bulk, the joined cell has −1.9 µB, and its parts 0.0"], "moments_of_the_structures_atoms_bohr_magnetons": [-3.29, 2.66, -2.48, 2.52, -2.52, 2.51, -2.66, 3.04, -3.29, 2.66, -2.48, 2.51, -2.49, 2.51, -2.53, 2.82, -3.29, 2.66, -2.47, 2.51, -2.48, 2.51, -2.48, 2.94, -3.29, 2.66, -2.48, 2.52, -2.52, 2.51, -2.64, 3.01, -3.29, 2.66, -2.47, 2.51, -2.48, 2.5, -2.47, 2.97, -0.0, 0.0, -0.0, -0.0, -0.0, -0.01, 0.01, -0.01, -0.1, -0.0, -0.0, -0.0, -0.0, -0.02, 0.0, -0.01, -0.03, -0.11, -0.0, -0.0, 0.0, 0.0, 0.0, -0.0, -0.0, -0.0, -0.09], "structure": {"cell_A": [[2.951, 2.951, 0.0], [-8.852, 5.902, 0.0], [0.0, 0.0, 40.32]], "symbols": "Cr Cr Cr Cr Cr Cr Cr Cr Cr Cr Cr Cr Cr Cr Cr Cr Cr Cr Cr Cr Cr Cr Cr Cr Cr Cr Cr Cr Cr Cr Cr Cr Cr Cr Cr Cr Cr Cr Cr Cr Te Pd Te Te Pd Te Te Pd Te Te Pd Te Te Pd Te Te Pd Te Te Pd Te Te Pd Te Te Pd Te", "substrate_atoms": 40, "positions_from_the_learned_potential_A": [[-4.43, 7.38, 7.44], [-5.9, 5.9, 8.92], [-4.43, 7.38, 10.39], [-5.9, 5.9, 11.87], [-4.43, 7.38, 13.34], [-5.9, 5.9, 14.82], [-4.43, 7.38, 16.29], [-5.9, 5.9, 17.77], [-1.48, 4.43, 7.44], [-2.95, 2.95, 8.92], [-1.48, 4.43, 10.39], [-2.95, 2.95, 11.87], [-1.48, 4.43, 13.34], [-2.95, 2.95, 14.82], [-1.48, 4.43, 16.29], [-2.95, 2.95, 17.77], [-4.43, 4.43, 7.44], [-2.95, 5.9, 8.92], [-4.43, 4.43, 10.39], [-2.95, 5.9, 11.87], [-4.43, 4.43, 13.34], [-2.95, 5.9, 14.82], [-4.43, 4.43, 16.29], [-2.95, 5.9, 17.77], [1.48, 1.48, 7.44], [0.0, 0.0, 8.92], [1.48, 1.48, 10.39], [0.0, 0.0, 11.87], [1.48, 1.48, 13.34], [0.0, 0.0, 14.82], [1.48, 1.48, 16.29], [0.0, 0.0, 17.77], [-1.48, 1.48, 7.44], [0.0, 2.95, 8.92], [-1.48, 1.48, 10.39], [0.0, 2.95, 11.87], [-1.48, 1.48, 13.34], [0.0, 2.95, 14.82], [-1.48, 1.48, 16.29], [0.0, 2.95, 17.77], [-5.39, 3.8, 32.88], [-4.71, 6.07, 31.53], [-3.05, 4.41, 30.21], [-5.31, 3.72, 27.78], [-4.64, 6.0, 26.44], [-2.98, 4.34, 25.09], [-5.25, 3.58, 22.8], [-4.64, 5.88, 21.63], [-4.22, 4.26, 19.52], [-1.46, 2.82, 32.88], [-0.78, 5.09, 31.53], [0.88, 3.43, 30.21], [-1.38, 2.74, 27.78], [-0.7, 5.01, 26.44], [0.96, 3.35, 25.09], [-1.12, 2.91, 22.58], [-0.49, 5.19, 21.34], [-1.53, 1.46, 19.46], [-6.38, 7.74, 32.88], [0.21, 1.16, 31.53], [-6.99, 5.4, 30.21], [-6.29, 7.66, 27.78], [0.28, 1.08, 26.44], [-6.91, 5.32, 25.09], [-6.41, 7.54, 22.69], [0.27, 0.95, 21.36], [-4.62, 7.65, 19.59]], "relaxed_positions_A": [[-4.43, 7.38, 7.44], [-5.9, 5.9, 8.92], [-4.43, 7.38, 10.39], [-5.9, 5.9, 11.87], [-4.43, 7.38, 13.35], [-5.9, 5.9, 14.84], [-4.42, 7.37, 16.32], [-5.95, 5.91, 17.88], [-1.48, 4.43, 7.44], [-2.95, 2.95, 8.92], [-1.48, 4.43, 10.39], [-2.95, 2.95, 11.87], [-1.47, 4.43, 13.34], [-2.95, 2.95, 14.81], [-1.47, 4.43, 16.28], [-2.94, 2.96, 17.69], [-4.43, 4.43, 7.44], [-2.95, 5.9, 8.92], [-4.43, 4.43, 10.39], [-2.95, 5.9, 11.87], [-4.43, 4.43, 13.35], [-2.95, 5.91, 14.82], [-4.42, 4.45, 16.31], [-2.9, 5.93, 17.77], [1.48, 1.48, 7.44], [0.0, 0.0, 8.92], [1.48, 1.48, 10.39], [0.0, 0.0, 11.87], [1.48, 1.47, 13.35], [-0.0, -0.01, 14.83], [1.47, 1.47, 16.32], [0.02, -0.02, 17.83], [-1.48, 1.48, 7.44], [0.0, 2.95, 8.92], [-1.48, 1.48, 10.39], [0.0, 2.95, 11.87], [-1.47, 1.47, 13.35], [-0.0, 2.94, 14.82], [-1.48, 1.45, 16.3], [-0.04, 2.92, 17.78], [-5.81, 4.29, 33.06], [-5.13, 6.56, 31.71], [-3.47, 4.9, 30.39], [-5.73, 4.2, 27.96], [-5.05, 6.48, 26.61], [-3.39, 4.82, 25.26], [-5.77, 4.06, 22.83], [-5.11, 6.38, 21.55], [-4.24, 4.42, 19.52], [-1.88, 3.3, 33.06], [-1.2, 5.57, 31.71], [0.46, 3.91, 30.39], [-1.79, 3.22, 27.96], [-1.12, 5.5, 26.61], [0.54, 3.84, 25.26], [-1.6, 3.39, 22.79], [-0.93, 5.61, 21.58], [-1.7, 1.52, 19.55], [-6.79, 8.22, 33.06], [-0.21, 1.64, 31.71], [-7.4, 5.88, 30.39], [-6.71, 8.14, 27.96], [-0.14, 1.56, 26.61], [-7.33, 5.81, 25.26], [-6.77, 8.1, 23.0], [-0.09, 1.54, 21.71], [-4.53, 8.69, 20.22]], "largest_force_eV_per_A": 0.045}, "run_times": ["structure search with the learned potential PET-MAD and D3 (67 atoms): 99 s on 16 vCPUs (AMD EPYC).", "r²SCAN+rVV10 relaxation of a slab in our DFT code, 4 runs (27 to 67 atoms): 37 to 1,306 s each on 16 vCPUs (AMD EPYC, Intel Xeon).", "r²SCAN+rVV10 single point of a slab in our DFT code, 3 runs (27 to 67 atoms): 44 to 942 s each on 16 vCPUs (Intel Xeon)."]}